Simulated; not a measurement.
{"formula": "Y6Ni2Al", "space_group": "Immm", "property": "electric field gradients and quadrupole couplings", "method": {"name": "r²SCAN", "program": "our DFT code", "known_error": "In our tests on 74 crystals, 83 quadrupole couplings of various elements lay typically 10% from the measured ones, and within 25% four times in five, though small ones can be far off."}, "notes": ["The gradients are for atoms at rest. Vzz is the tensor's principal value of largest size. A coupling is the size of eQVzz/h, for the isotope's tabulated quadrupole moment Q (Stone, IAEA, INDC(NDS)-0833, 2021). A site's number counts its element's sites in the structure's order."], "caution": "Some of these results are doubtful; see the notes after them.", "structure": {"cell": {"a": 9.366, "b": 9.66, "c": 9.99}, "sites": [["Y", "8l", 0, 0.3029, 0.2347], ["Y", "8m", 0.1923, 0, 0.1739], ["Y", "8n", 0.2849, 0.3193, 0], ["Ni", "4g", 0, 0.1543, 0], ["Ni", "4i", 0, 0, 0.3819], ["Al", "2b", 0, 0.5, 0.5], ["Al", "2d", 0.5, 0, 0.5]], "relaxed_in": "r²SCAN", "starting_structure": "a calculated one from the Alexandria database"}, "values": {"sites": {"Y1": {"Vzz_1e21_V_per_m2": 4.41, "asymmetry": 0.89}, "Y2": {"Vzz_1e21_V_per_m2": -1.07, "asymmetry": 0.83}, "Y3": {"Vzz_1e21_V_per_m2": -8.11, "asymmetry": 0.01}, "Ni1": {"Vzz_1e21_V_per_m2": 6.57, "asymmetry": 0.71, "isotope": "61Ni", "quadrupole_coupling_size_MHz": 25.8, "highest_NQR_line_MHz": 13.9}, "Ni2": {"Vzz_1e21_V_per_m2": -4.78, "asymmetry": 0.61, "isotope": "61Ni", "quadrupole_coupling_size_MHz": 18.7, "highest_NQR_line_MHz": 9.93}, "Al1": {"Vzz_1e21_V_per_m2": -0.71, "asymmetry": 0.87, "Vzz_axis": "along c", "isotope": "27Al", "quadrupole_coupling_size_MHz": 2.5, "highest_NQR_line_MHz": 0.676}, "Al2": {"Vzz_1e21_V_per_m2": 0.88, "asymmetry": 0.07, "Vzz_axis": "along b (towards a neighbouring Ni)", "isotope": "27Al", "quadrupole_coupling_size_MHz": 3.12, "highest_NQR_line_MHz": 0.936}}}, "ground_state": {"method": "r²SCAN", "program": "our DFT code", "energy_above_hull_meV_per_atom": 0, "magnetic_order": "none"}, "notes_on_the_results": {"notes": ["By Löwdin's projections, Al1's p orbital along the axis of Vzz holds 0.93 electrons, and the two across it 0.93 each on average; Al2's p orbital along the axis of Vzz holds 0.84 electrons, and the two across it 0.89 each on average. These counts move charge from anions to cations, so they compare only between sites with like neighbours, and to about 0.03 electron. In our tests an imbalance of under 0.2 electron followed the gradient poorly.", "The gradient at Ni1 and Ni2 is less sure than the known error says. In our repeats of gradients over 0.3 × 10²¹ V/m² that passed our other checks, our DFT code's and VASP's sizes differed by over a quarter at 17 of 48 sites of Ni and 12 of 44 of Ir, against 4% of all others.", "At Y1, Y2, Y3, Ni1 and Ni2, a coarser mesh of k-points may change the gradient by up to a quarter, or by 0.04 × 10²¹ V/m² where it is small.", "Where the asymmetry is near 1, Vzz's sign and axis say little."]}, "run_times": {"this_property": ["Our DFT code, r²SCAN single point with electric field gradients, 2 runs (18 atoms): 19 s (6×6×6 k-mesh) and 36 s (500 k-points) on 16 vCPUs (AMD EPYC).", "Our DFT code, r²SCAN single point (18 atoms, 6×6×6 k-mesh): 36 s on 16 vCPUs (AMD EPYC).", "Together these used 24 vCPU-minutes."]}}